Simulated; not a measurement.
{"formula": "LiTlScCl5", "space_group": "C2/c", "property": "relaxed structure and formation energy", "method": {"name": "r²SCAN+rVV10", "program": "our DFT code"}, "notes": ["A learned potential took the relaxation's first steps, and DFT finished it. No distortion of lower symmetry was looked for, except any that an order of spins or orbitals brings, so the crystal may be unstable against one.", "The values with spin–orbit coupling rest on a further run, with no atom moved. All the others leave it out. In our tests on six compounds, our DFT code and VASP differed by 0.01 eV per atom on average in the coupling's effect on the formation energy.", "The hull is built from a list of measured and predicted phases of these elements, in the same method. Most of those were relaxed by a learned potential and then loosely by DFT, which in a few left the potential's cell as it was.", "In our tests the cohesive energies of 22 transition metals missed by 0.4 eV per atom on average, and a compound carries its elements' errors in proportion.", "Without spin–orbit coupling, which lowers free atoms of Tl, Pb, Bi and Po, the cohesive energy is too high.", "A label such as Cl1 counts that element's sites, in the structure's order.", "The formation energy is relative to bcc Li, hcp Tl, hcp Sc (ferromagnetic in r²SCAN+rVV10, unlike the real metal; the moments lower that metal by about 40 meV per Sc atom) and Cl₂ molecules.", "Our list of phases has no other structure of this formula, so none was compared.", "The gap of a halide in r²SCAN+rVV10 is typically 25 to 35% too narrow, by our tests."], "structure": {"cell": {"a": 8.262, "b": 11.494, "c": 9.342, "beta": 109.88}, "sites": [["Li", "4e", 0, 0.3146, 0.25], ["Tl", "4e", 0, 0.6486, 0.25], ["Sc", "4a", 0, 0, 0], ["Cl", "4e", 0, 0.9253, 0.25], ["Cl", "8f", 0.1058, 0.1955, 0.1], ["Cl", "8f", 0.1983, 0.4319, 0.444]], "relaxed_in": "r²SCAN+rVV10", "before_relaxation": {"source": "a calculated one from the Alexandria database", "space_group": "C2/c", "cell": {"a": 8.702, "b": 11.776, "c": 9.655, "beta": 113.31}, "sites": [["Li", "4e", 0, 0.3081, 0.25], ["Tl", "4e", 0, 0.6575, 0.25], ["Sc", "4a", 0, 0, 0], ["Cl", "4e", 0, 0.9349, 0.25], ["Cl", "8f", 0.0983, 0.1951, 0.0968], ["Cl", "8f", 0.2042, 0.4365, 0.4231]]}}, "values": {"formation_energy_eV_per_atom": -2.08, "energy_above_hull_meV_per_atom": 35, "cohesive_energy_eV_per_atom": 3.92, "band_gap_eV": 3.32, "gap_is_direct": true, "least_direct_gap_eV": 3.32, "density_g_per_cm3": 3.45, "volume_Å3_per_atom": 26.07, "magnetic_order": "none", "formation_energy_with_spin_orbit_eV_per_atom": -2.056, "band_gap_with_spin_orbit_eV": 3.31, "least_direct_gap_with_spin_orbit_eV": 3.31, "dimensions_of_bonding": 3, "is_polar": false, "nearest_neighbours_Å": {"Li–Cl": 2.33, "Sc–Cl": 2.48, "Tl–Cl": 3.12}, "neighbours": {"Li": "4 Cl (2 at 2.33 and 2 at 2.40 Å) [LiCl₄ tetrahedron, angles 100 to 119°]", "Tl": "7 Cl at 3.12 to 3.57 Å [2 more Cl at 3.86 Å]", "Sc": "6 Cl (2 at 2.48 and 4 at 2.49 Å) [ScCl₆ octahedron, angles 86 to 94°]", "Cl1": "2 Sc at 2.49 Å (140° apart) and 1 Tl at 3.18 Å", "Cl2": "1 Li at 2.33 Å, 1 Sc at 2.48 Å and 2 Tl at 3.12 and 3.57 Å", "Cl3": "1 Li at 2.40 Å, 1 Sc at 2.49 Å and 1 Tl at 3.19 Å"}, "shortest_distances_of_other_pairs_Å": {"Li–Tl": 3.84}, "lowest_mixture_of_other_formulas": [{"formula": "LiTl2ScCl6", "space_group": "Fm-3m", "share_of_atoms": 0.625, "formation_energy_eV_per_atom": -1.954, "structure_is_from": "the Materials Project"}, {"formula": "ScCl3", "space_group": "R-3", "share_of_atoms": 0.25, "formation_energy_eV_per_atom": -2.51, "structure_is_from": "the Materials Project"}, {"formula": "LiCl", "space_group": "Fm-3m", "share_of_atoms": 0.125, "formation_energy_eV_per_atom": -2.126, "structure_is_from": "the Materials Project"}], "energy_above_that_mixture_meV_per_atom": 35}, "notes_on_the_results": {"notes": ["Through its 4 Cl, Li shares an edge with 1 Tl, and corners with 4 Tl and 4 Sc. Through its 7 Cl, Tl shares edges with 1 Li, 2 Tl and 4 Sc, and corners with 4 Li. Through its 6 Cl, Sc shares edges with 4 Tl, and corners with 4 Li and 2 Sc (Sc–Cl–Sc 140°).", "No moments survive from a start with parallel spins.", "The band gap is direct, at Γ."], "on_the_method": {"known_error": "On compounds with a large volume per atom in our tests, it missed measured formation enthalpies by 0.06 eV per atom and volumes by 1.7% on average. Its competing phases and elements may have used any of our builds. Put on one zero, their energies agreed within 0.13 meV per atom in nine of ten, but about one magnetic run in fifty ended in another state."}}, "run_times": {"relaxation_and_ground_state": ["The learned potential PET-MAD, first guess at the structure, which DFT may not use (16 atoms): 13 s on 4 vCPUs (Intel Xeon).", "Our DFT code, r²SCAN+rVV10 single point (16 atoms, 24 k-points, spin-polarised): 12 s on 16 vCPUs (Intel Xeon).", "Our DFT code, r²SCAN+rVV10 single point (16 atoms, 18 k-points): 14 s on 4 vCPUs (Intel Xeon).", "Our DFT code, r²SCAN+rVV10 relaxation, 2 runs (16 atoms): 10 s (100 k-points, 2 steps) and 14 s (24 k-points, 8 steps) on 16 vCPUs (Intel Xeon).", "Our DFT code, r²SCAN+rVV10 single point with band energies (16 atoms, 24 k-points, bands at 55 k-points): 17 s on 16 vCPUs (Intel Xeon).", "Our DFT code, r²SCAN+rVV10 single point with band energies (16 atoms, 24 k-points, bands at 5 k-points): 16 s on 4 vCPUs (Intel Xeon).", "Our DFT code, r²SCAN+rVV10+SOC single point with band energies (16 atoms, 18 k-points, bands at 11 k-points): 12 s on 16 vCPUs (Intel Xeon).", "Together these used 20 vCPU-minutes."]}}